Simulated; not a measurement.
{"formula": "Y2Cu2Zn15", "space_group": "R-3m", "property": "electric field gradients and quadrupole couplings", "method": {"name": "r²SCAN", "program": "dft", "known_error": "In our tests on 74 crystals, 83 quadrupole couplings of various elements lay typically 10% from the measured ones, and within 25% four times in five, though small ones can be far off."}, "notes": ["The gradients are for atoms at rest. Vzz is the tensor's principal value of largest size. A coupling is the size of eQVzz/h, for the isotope's tabulated quadrupole moment Q (Stone, IAEA, INDC(NDS)-0833, 2021). A site's number counts its element's sites in the structure's order."], "caution": "Some of these results are doubtful; see the notes after them.", "structure": {"cell": {"a": 8.795, "c": 12.924}, "sites": [["Y", "6c", 0, 0, 0.3356], ["Cu", "6c", 0, 0, 0.0998], ["Zn", "9d", 0.5, 0, 0.5], ["Zn", "18f", 0.2897, 0, 0], ["Zn", "18h", 0.1643, 0.8357, 0.4861]], "relaxed_in": "r²SCAN", "starting_structure": "a calculated one from the Alexandria database"}, "values": {"sites": {"Y": {"Vzz_1e21_V_per_m2": -0.85, "asymmetry": 0.0}, "Cu": {"Vzz_1e21_V_per_m2": -1.7, "asymmetry": 0.0, "Vzz_axis": "along c (towards a neighbouring Cu)", "isotope": "63Cu", "quadrupole_coupling_size_MHz": 9.05, "highest_NQR_line_MHz": 4.53}, "Zn1": {"Vzz_1e21_V_per_m2": 1.15, "asymmetry": 0.43, "isotope": "67Zn", "quadrupole_coupling_size_MHz": 3.4, "highest_NQR_line_MHz": 0.985}, "Zn2": {"Vzz_1e21_V_per_m2": -2.94, "asymmetry": 0.45, "isotope": "67Zn", "quadrupole_coupling_size_MHz": 8.67, "highest_NQR_line_MHz": 2.51}, "Zn3": {"Vzz_1e21_V_per_m2": 1.39, "asymmetry": 0.11, "isotope": "67Zn", "quadrupole_coupling_size_MHz": 4.11, "highest_NQR_line_MHz": 1.23}}}, "ground_state": {"method": "r²SCAN", "program": "dft", "energy_above_hull_meV_per_atom": 29, "magnetic_order": "none"}, "notes_on_the_results": {"notes": ["By Löwdin's projections, Cu's d orbitals hold 9.81 electrons, and dxy + dx²−y² − (dxz + dyz)/2 − dz² is 0.00, with z along the axis of Vzz. These counts move charge from anions to cations, so they compare only between sites with like neighbours, and to about 0.03 electron. A positive imbalance makes Vzz more positive, but uneven p orbitals, which aren't counted, often outweigh it.", "At Y, Zn1, Zn2 and Zn3, a coarser mesh of k-points may change the gradient by up to a quarter, or by 0.04 × 10²¹ V/m² where it is small."]}, "run_times": {"this_property": ["r²SCAN single point with electric field gradients, 2 runs (19 atoms): 15 s (400 k-points) and 21 s (704 k-points) on 16 vCPUs (AMD EPYC).", "r²SCAN single point (19 atoms, 400 k-points): 30 s on 16 vCPUs (AMD EPYC).", "Together these used 18 vCPU-minutes."]}}